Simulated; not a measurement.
{"what": "The least recoil energy that knocks TiO off a surface, as in sputtering and in the ion step of plasma atomic layer etching", "surface": "bare TiN(100), then modified (added O: 6 in the cell, or 8.4 per nm²)", "kick": "It's given to the group TiO, led by its Ti, with ligands that it shared with its neighbours, along the outward normal. All its atoms get the same velocity, whereas a real collision usually hits one. Of a recoil of the Ti alone, only 75% would be the motion of the group as a whole, so its threshold could be quite different.", "series": "Other records change the material, its ending, the modifier, its coverage, the kicked atoms or the angle.", "method": "Born–Oppenheimer molecular dynamics in plane-wave PAW DFT, with r²SCAN in VASP, a cutoff of 400 eV and no dipole correction. It has a shifted 2×2 mesh, Gaussian smearing of 0.2 eV, whose free energy it follows, and the PAW files N, O and Ti_pv.", "search": "The kicked atoms are given one common velocity, and the rest start still, at 0 K. Velocity Verlet moves them on VASP's forces, with no thermostat and a time step that keeps each move under about 0.1 Å. As bonds stretch, the electrons are solved again from spin-polarised starts, and a lower state is taken. A trial near the threshold then goes back to about where that state became the lower. The energy that it still gains is added to the outward motion of the kicked atoms and their ligands. A trial ends once the leading atom has turned back, or has come clear, with whatever it carries, by 2.5 Å more than the covalent radii's sum and at least 4 Å, or by 0.8 Å less once it's over the whole slab and pulled by under 0.2 eV/Å. One that does neither in 1.6 ps or 700 steps, or that nears the slab's next image, counts as not leaving. One that is clear counts as leaving if it has energy to spare. That is its kinetic energy along the normal, less the binding that remains and the numerical drift of the total energy, of which a hot molecule, or one with atoms that weren't kicked, is charged only its rise's share. The binding comes from the slab and the fragment calculated apart, each neutral and as it stands. Kicks are tried until one that takes it off and one that doesn't lie within 6%. That assumes that a stronger kick never does less, which can fail where the atom runs into others or can take them with it. Where that seemed likely, a weaker kick was tried too.", "limits": "This is one site and one direction, and counts only the first flight. What leaves is taken to be neutral, and the electrons stay in their lowest state that was found. Their total spin is free to change, which a real flight may be too quick for, and would then cost more. There are no vibrations, which would spread the threshold, and no spin–orbit coupling, which would lower it for a heavy open-shell atom. It isn't the ion energy at which sputtering begins, since an ion passes on only part of its energy, and that has to be turned outwards.", "check_against_measurements": "Three thresholds in r²SCAN were checked against electron-beam damage. A threshold's largest part is the energy to free an atom, which was checked by 24 elements' cohesive energies, without zero-point or spin–orbit terms. In r²SCAN those are a mean of 0.36 eV (6%) off, and the differences between elements 0.51 eV (25%), of which 94% have the right sign. The three thresholds meet the marks that were set beforehand, and those differences miss theirs, of 20%. Neither check has a surface of this sort, so it's unchecked.", "slab": "Ti₃₂N₃₂O₆, over 71 Å². The slab was cut from the bulk crystal, with 4 atomic layers. The lowest 2 are held at the bulk's places. The modified layer is the lowest, in r²SCAN+rVV10 in our DFT code, of those that learned potentials proposed after 6,167 trial structures. A plasma leaves a layer that is less ordered, and often thicker. Its lattice is r²SCAN+rVV10's, from our DFT code. Its free atoms were relaxed in r²SCAN in VASP, to a largest force of 0.03 eV/Å.", "threshold_in_r²SCAN": {"eV": 13.4, "between_eV": [13.13, 13.85], "found": "where the spare energy vanishes, by interpolation", "the_Ti_leaves_just_above_it_as": "TiO", "ratio_to_the_frozen_removal_energy": 1.31, "note": "After a kick of 13.13 eV, TiO comes clear, but too slowly along the normal to get away. It then still has 1.1 eV of sideways motion, and wasn't followed further, so it might bounce off, and a kick under this threshold remove it in the end."}, "the_kicked_atoms": {"about": "In r²SCAN, before the kick. Bonds are judged by distance, up to 1.25 times the covalent radii's sum, but none is counted between a compound's cations, and only one for an H on a non-metal. Bader's charges scatter by about 0.1 e between like atoms.", "kicked_mass_Da": 63.9, "depth_of_the_Ti_under_the_highest_atom_Å": 1.8, "bonds_to_the_rest_Å": {"Ti–N": [2.03, 2.07, 2.09, 2.12, 2.43], "O–Ti": [1.98]}, "bonds_within_the_group_Å": {"Ti–O": [1.75]}, "in_the_way": "Going straight, a kicked Ti would pass 2.39 Å from Ti 51. They're 2.85 Å apart at rest, and their covalent radii sum to 3.20. So it probably has to squeeze past, and the threshold may not be a measure of its bonds alone.", "Bader_charges_e": {"the_kicked_Ti": 2.03, "the_whole_group": 1.0, "mean_of_the_atoms_that_hold_it": {"N": -1.55, "Ti": 2.17}}}, "frozen_removal_energy": {"about": "The energy to take the kicked atoms far away with every atom frozen, theirs and the slab's, as single points on the r²SCAN structure. The slab and the free atoms are each neutral, and each the lowest that a few starting spins led to. The other methods start from r²SCAN's electronic states, and only rVV10 has long-range dispersion. Nothing relaxes, so it's more than a desorption energy.", "eV": {"r²SCAN": 10.22, "r²SCAN+rVV10": 10.62, "PBEsol": 10.57, "RPBE": 8.56}, "the_methods": "agree that it costs energy", "spread_eV": 2.06, "spread_%_of_r²SCAN's": 20.2, "moments_in_r²SCAN_μB": {"free TiO": 2, "the slab that is left": 0.0}}, "trials_in_r²SCAN": [{"kick_eV": 13.13, "outcome": "TiO comes clear, but would fall back", "after_fs": 278, "steps_calculated": 118, "highest_rise_of_the_group's_centre_Å": 5.33, "kinetic_energy_along_the_normal_eV": 0.02, "binding_that_remains_eV": 0.3, "spare_eV": -0.29, "gained_by_changes_of_spin_state_eV": 0.03, "drift_of_the_total_energy_%_of_the_kick": 0.1}, {"kick_eV": 13.85, "outcome": "TiO leaves", "after_fs": 194, "steps_calculated": 84, "highest_rise_of_the_group's_centre_Å": 5.69, "kinetic_energy_along_the_normal_eV": 0.77, "binding_that_remains_eV": 0.24, "spare_eV": 0.41, "gained_by_changes_of_spin_state_eV": 0.03, "drift_of_the_total_energy_%_of_the_kick": 1.2}, {"kick_eV": 14.61, "outcome": "TiO leaves", "after_fs": 158, "steps_calculated": 73, "highest_rise_of_the_group's_centre_Å": 5.5, "drift_of_the_total_energy_%_of_the_kick": -0.5}], "the_slowest_flight_that_left": {"about": "In r²SCAN, after the kick of 13.85 eV. The rise, the kinetic energy and the pull are along the normal, for the centre of mass of the kicked atoms with any ligands that hung on them, less any that have broken away. Their moment is that within the PAW spheres, which hold only part of it.", "columns": ["fs", "rise_Å", "kinetic_energy_eV", "the_cell's_potential_energy_eV", "pull_back_eV_per_Å", "moment_μB"], "rows": [[8.37, 0.53, 12.25, 1.51, 5.25, 0.0], [17.6, 1.05, 9.11, 4.05, 6.32, 0.0], [28.06, 1.56, 6.53, 6.14, 3.82, 0.69], [39.82, 2.05, 5.0, 6.81, 2.65, 0.83], [52.42, 2.51, 4.06, 6.8, 1.43, 0.93], [67.57, 3.02, 3.46, 7.6, 1.04, 0.93], [83.65, 3.51, 2.79, 8.62, 1.64, 0.98], [104.53, 4.07, 1.91, 9.4, 1.36, 1.03], [124.18, 4.5, 1.39, 9.47, 1.11, 1.07], [152.25, 5.02, 0.95, 9.98, 0.46, 1.12], [183.1, 5.52, 0.8, 9.47, 0.26, 1.14]], "hardest_pull_eV_per_Å": 6.32, "at_a_rise_of_Å": 1.05, "as_TiO_comes_clear": {"angle_from_the_normal_deg": 50, "kinetic_energy_of_its_sideways_motion_eV": 1.1, "kinetic_energy_of_its_rotation_and_vibration_eV": 0.14, "kinetic_energy_of_the_slab_eV": 1.81, "largest_move_of_an_atom_of_the_slab_Å": 0.4}}, "tests_of_the_method": {"The frozen removal energy in r²SCAN on a shifted 4×4 mesh": {"eV": 10.37, "difference_eV": 0.15, "difference_%": 1.5}}, "structure": {"about": "In Å, with atoms counted from 0.", "cell": [[8.449, 0.0, 0.0], [0.0, 8.449, 0.0], [0.0, 0.0, 22.4]], "symbols": ["Ti", "Ti", "Ti", "Ti", "Ti", "Ti", "Ti", "Ti", "N", "N", "N", "N", "N", "N", "N", "N", "Ti", "Ti", "Ti", "Ti", "Ti", "Ti", "Ti", "Ti", "N", "N", "N", "N", "N", "N", "N", "N", "Ti", "Ti", "Ti", "Ti", "Ti", "Ti", "Ti", "Ti", "N", "N", "N", "N", "N", "N", "N", "N", "Ti", "Ti", "Ti", "Ti", "Ti", "Ti", "Ti", "Ti", "N", "N", "N", "N", "N", "N", "N", "N", "O", "O", "O", "O", "O", "O"], "positions": [[2.112, 4.224, 2.0], [4.224, 6.336, 2.0], [2.112, 0.0, 2.0], [4.224, 2.112, 2.0], [6.336, 4.224, 2.0], [0.0, 6.336, 2.0], [6.336, 0.0, 2.0], [0.0, 2.112, 2.0], [4.224, 4.224, 2.0], [6.336, 6.336, 2.0], [4.224, 0.0, 2.0], [6.336, 2.112, 2.0], [0.0, 4.224, 2.0], [2.112, 6.336, 2.0], [0.0, 0.0, 2.0], [2.112, 2.112, 2.0], [4.224, 4.224, 4.112], [6.336, 6.336, 4.112], [4.224, 0.0, 4.112], [6.336, 2.112, 4.112], [0.0, 4.224, 4.112], [2.112, 6.336, 4.112], [0.0, 0.0, 4.112], [2.112, 2.112, 4.112], [6.336, 4.224, 4.112], [0.0, 6.336, 4.112], [6.336, 0.0, 4.112], [0.0, 2.112, 4.112], [2.112, 4.224, 4.112], [4.224, 6.336, 4.112], [2.112, 0.0, 4.112], [4.224, 2.112, 4.112], [6.342, 4.23, 6.365], [-0.084, 6.25, 6.263], [6.262, 0.001, 6.329], [0.015, 2.183, 6.303], [2.113, 4.151, 6.331], [4.295, 6.351, 6.303], [2.189, 0.076, 6.344], [4.221, 2.11, 6.433], [-0.002, 4.215, 6.2], [2.112, 6.328, 6.272], [-0.008, -0.002, 6.271], [2.129, 2.116, 6.206], [4.233, 4.225, 6.263], [6.329, 6.334, 6.199], [4.228, 0.018, 6.206], [6.336, 2.12, 6.263], [1.165, 3.085, 9.433], [2.097, 6.379, 8.232], [0.041, -0.018, 8.23], [4.029, 1.916, 10.24], [4.227, 4.294, 8.689], [7.395, 5.282, 9.441], [5.197, -0.947, 9.434], [6.405, 2.111, 8.686], [2.196, 4.292, 8.3], [4.123, 6.295, 8.347], [1.959, -0.153, 8.223], [4.311, 2.202, 8.364], [6.285, 4.171, 8.325], [0.058, 6.392, 8.34], [6.402, 0.081, 8.298], [-0.043, 2.007, 8.347], [6.325, 6.415, 10.385], [2.162, 2.041, 10.486], [0.077, 4.21, 10.385], [4.124, 3.892, 10.392], [6.002, 2.004, 10.39], [4.145, 0.048, 10.482]], "held_atoms": [0, 1, 2, 3, 4, 5, 6, 7, 8, 9, 10, 11, 12, 13, 14, 15, 16, 17, 18, 19, 20, 21, 22, 23, 24, 25, 26, 27, 28, 29, 30, 31], "kicked_atoms": [52, 67], "direction_of_the_kick": [0, 0, 1], "moves_of_over_0.2_Å_by_the_end_of_the_trial_at_13.85_eV": {"Ti 32": [-0.08, -0.03, 0.33], "Ti 34": [-0.13, -0.05, 0.18], "Ti 35": [-0.06, -0.01, 0.32], "Ti 37": [-0.04, -0.09, 0.39], "Ti 38": [-0.07, -0.12, 0.16], "N 41": [0.01, -0.07, 0.22], "Ti 48": [-0.13, -0.17, 0.07], "Ti 49": [-0.04, -0.21, 0.18], "Ti 50": [-0.07, -0.21, 0.14], "Ti 51": [-0.04, -0.28, -0.04], "Ti 52": [1.89, 2.07, 5.9], "N 56": [-0.3, -0.16, 0.04], "N 58": [-0.11, -0.15, 0.23], "N 59": [0.04, -0.2, -0.03], "N 60": [0.08, -0.05, 0.21], "N 63": [-0.14, -0.15, 0.14], "O 64": [-0.02, -0.02, 0.21], "O 65": [0.09, 0.19, 0.2], "O 67": [0.9, 1.62, 5.06], "O 68": [-0.17, -0.1, 0.08], "O 69": [-0.34, -0.11, -0.14]}}, "run_times": ["r²SCAN relaxation in VASP (70 atoms): 917 s on 32 vCPUs (AMD EPYC).", "single point in VASP (r²SCAN), 7 runs (68 to 70 atoms): 142 to 954 s each on 32 vCPUs (AMD EPYC).", "single points of a free atom or molecule in VASP, in several spin states (r²SCAN), 4 runs (2 atoms): 171 to 337 s each on 16 vCPUs (AMD EPYC, Intel Xeon).", "a leg of a r²SCAN trajectory in VASP, 12 runs (70 atoms): 2,210 to 5,558 s each on 32 vCPUs (AMD EPYC, Intel Xeon).", "single points in VASP (r²SCAN, r²SCAN+rVV10, PBEsol, RPBE), 2 runs (68 to 70 atoms): 267 to 576 s each on 32 vCPUs (AMD EPYC).", "single points of a free atom or molecule in VASP, in several spin states (r²SCAN, r²SCAN+rVV10, PBEsol, RPBE) (2 atoms): 337 s on 16 vCPUs (AMD EPYC).", "r²SCAN single point in VASP, with Bader's charges by critic2 (70 atoms): 158 s on 32 vCPUs (AMD EPYC)."]}